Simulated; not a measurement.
{"formula": "Y3Sc2Sb3", "space_group": "P6_3/mcm", "property": "magnetic moments under pressure", "method": {"name": "r²SCAN+rVV10, from cells of slightly less and more volume with the shape and atoms relaxed, at 0 K", "program": "dft", "known_error": "In our tests of r²SCAN on three strongly magnetic metals, the net moment's fall with pressure was within 12% of the measured one in two of them, but three times too small in YFe₂, and in 29 crystals whose d ln m/d ln V was 1 or more, another meta-GGA found no magnetic order in half, and typically differed by a factor of two in the rest."}, "notes": ["The values leave out spin–orbit coupling.", "The remaining notes are on the crystal's structure and ground state.", "r²SCAN+rVV10 can give a metal moments that are too large, or that the real one lacks, and can choose the wrong order."], "values": {"log_moment_slope_with_log_volume": 2.52, "hydrostatic_bulk_modulus_GPa": 73.9}, "structure": {"cell": {"a": 8.768, "c": 6.088}, "sites": [["Y", "6g", 0.2476, 0, 0.25], ["Sc", "4d", "1/3", "2/3", 0], ["Sb", "6g", 0.6065, 0, 0.25]], "relaxed_in": "r²SCAN+rVV10", "starting_structure": "a calculated one from the Alexandria database"}, "ground_state": {"method": "r²SCAN+rVV10", "program": "dft", "energy_above_hull_meV_per_atom": 33, "magnetic_order": "ferromagnetic"}, "notes_on_the_results": {"notes": ["With 2% less and more volume (steps of 0.02 in ln V), and the shape and atoms relaxed, in the same magnetic order, the pressure changes by +1.54 and −1.42 GPa, which is a bulk modulus of 73.9 GPa. Each 1% of volume changes a by 0.31% and c by 0.38%.", "The integral of the spin density's size, which is 0.22 μB per atom, changes by −4.82% when squeezed and by +5.25% when stretched, so d ln m/d ln V is 2.52. The net moment changes by −0.074 and +0.081 μB per formula unit."]}, "run_times": {"this_property": ["r²SCAN+rVV10 relaxation in a fixed cell, 5 runs (16 atoms, 288 k-points, spin-polarised): from 39 s (1 step) to 2.1 min (4 steps) on 16 vCPUs (Intel Xeon), summing to 7.4 min."]}}